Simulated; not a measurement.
{"material": "amorphous As₃₁Ge₂₅Se₄₄", "nominal_atomic_percent": {"As": 31.0, "Ge": 25.0, "Se": 44.0}, "how_its_cells_were_made": "A learned potential (a NEP) cooled 6 melts of about 100 atoms (starting temperature 1200 K) at 0.7 K/ps, under 0.3 GPa, and another, PET-MAD, annealed them. VASP, in r²SCAN+rVV10 without spin, then relaxed each glass's atoms and volume at 0 K. The melts were cooled under a load, which was chosen to bring six trial glasses near their measured densities. So fast a quench leaves more disorder than a real glass has, and the composition may really crystallise or unmix.", "cells": 6, "density": {"method": "The volume that VASP's r²SCAN+rVV10 gave after the learned potential's quench.", "known_error": "It was about 4% under the measured density in 32 chalcogenide glasses and films.", "g_per_cm3": 4.47}, "thermal_conductivity": {"method": "Calculated by the harmonic theory of Allen and Feldman, in r²SCAN+rVV10 without spin, by our plane-wave PAW DFT code. That relaxed each cell's atoms again at its volume, to 0.003 eV/Å, and found its force constants by perturbation theory, at 300 eV and Γ. They were interpolated to 4×4×4 wavevectors, with the long-ranged forces of the Born charges. Those forces are left out in cell 3, where the filled and empty levels at that k-point, which may be a defect's, lie within 0.5 eV, and the levels there are smeared by 0.05 eV. A mode's diffusivity sums its couplings to the others by the heat flux, and we gave that sum's delta function a Gaussian's standard deviation of 0.42 to 0.45 meV, which is four spacings of the lower half of the modes. The modes have Bose–Einstein statistics, and the structure is frozen at every temperature. Anharmonicity, the long free paths of sound waves, any electrons' heat and a film's interfaces are left out.", "known_error": "It usually reads low, and it failed its check on changes. For about 35 chalcogenide glasses and films at room temperature, it gave a median of about 0.75 of the measured value, and 0.6 to 1.15 for eight in ten. Most bulk selenides read about 0.7, as did Ge₂Sb₂Te₅, the best-measured film, while one laboratory's films and two Te-rich glasses mostly read high. It followed the changes among bulk Ge–Ga–Se glasses, but among like tellurides it did worse than assuming none. Other temperatures are unchecked, and many such glasses soften or crystallise below 600 K.", "numerical_tests": "In tests on about ten chalcogenide cells, another k-point moved the value at 300 K by up to 4%, and the recommended 500 eV by about 1% at most. Leaving out the Born charges' forces lowered it by 2 to 6%. VASP's force constants, with our own sum, gave 7% more in one cell. Twice the atoms moved GeSe₂'s by −1 ± 3%.", "cautions": ["Some of these results are doubtful; see the notes after them."], "at_300_k_w_per_m_k": 0.16, "its_standard_error_over_the_cells": 0.004, "by_cell_at_300_k_w_per_m_k": {"1": 0.172, "2": 0.151, "3": 0.164, "4": 0.158, "5": 0.149, "6": 0.166}, "thermal_diffusivity_at_300_k_mm2_per_s": 0.116, "by_temperature_w_per_m_k": {"100 K": 0.142, "150 K": 0.152, "200 K": 0.157, "250 K": 0.159, "300 K": 0.16, "400 K": 0.161, "500 K": 0.162, "600 K": 0.162}, "notes_on_the_results": {"cautions": ["In cell 2, some interpolated modes away from Γ are imaginary, and are left out."]}}, "minimum_thermal_conductivity": {"method": "Cahill and Pohl's formula, for comparison, with the speeds of sound from Voigt's averages of VASP's r²SCAN+rVV10 elastic constants. For those a learned potential proposed how the ions follow a strain.", "known_error": "It reads high. For about 35 chalcogenides, the value at 300 K was a median 1.3 times the measured one, and 1.1 to 2.1 for eight in ten. Such cells' Young's moduli average about 14% under the measured ones, so the speeds are probably a little low.", "longitudinal_and_transverse_speeds_km_per_s": [2.51, 1.36], "at_300_k_w_per_m_k": 0.31, "at_high_temperature_w_per_m_k": 0.31}, "thermodynamics": {"method": "Our harmonic sums over the same r²SCAN+rVV10 modes of our DFT code, at constant volume.", "known_error": "They weren't checked against measurements. They leave out anharmonicity, expansion, the glass transition and the configurational entropy.", "heat_capacity_j_per_g_k": {"100 K": 0.219, "150 K": 0.266, "200 K": 0.289, "250 K": 0.302, "300 K": 0.309, "400 K": 0.317, "500 K": 0.321, "600 K": 0.323}, "vibrational_entropy_at_300_k_j_per_k_and_mole_of_atoms": 39.1, "zero_point_energy_mev_per_atom": 28.4}, "vibrations": {"method": "Our sums over the same harmonic r²SCAN+rVV10 modes and Allen–Feldman diffusivities of our DFT code, with the cells pooled. A participation ratio is 1 where all atoms share a mode's energy equally.", "known_error": "They weren't checked against measurements. In four cells of various glasses, VASP's wavenumbers agreed within about 5 cm⁻¹ (root mean square). So small a cell describes the lowest band poorly, and overstates a localised mode's participation ratio.", "columns": ["per cent of the modes", "their mean diffusivity in mm²/s", "per cent of the conductivity at 300 K", "their mean participation ratio at Γ", "per cent of the infrared intensity at Γ, by the Born charges of cells 1, 2, 4, 5 and 6"], "by_wavenumber_per_cm": {"0 to 20": [1.8, 0.562, 9.4, 0.33, 0.2], "20 to 40": [6.9, 0.32, 20.3, 0.46, 0.8], "40 to 60": [9.2, 0.237, 19.9, 0.45, 1.4], "60 to 80": [10.4, 0.184, 17.3, 0.44, 2.4], "80 to 100": [9.8, 0.137, 12.2, 0.45, 3.5], "100 to 120": [8.0, 0.101, 7.2, 0.43, 3.3], "120 to 140": [5.7, 0.066, 3.3, 0.32, 3.2], "140 to 160": [2.6, 0.026, 0.6, 0.16, 2.4], "160 to 180": [3.0, 0.023, 0.6, 0.12, 3.5], "180 to 200": [5.2, 0.025, 1.1, 0.15, 6.9], "200 to 220": [5.4, 0.023, 1.0, 0.13, 10.9], "220 to 240": [8.2, 0.024, 1.6, 0.16, 15.4], "240 to 260": [8.9, 0.032, 2.3, 0.19, 19.4], "260 to 280": [7.3, 0.033, 1.9, 0.18, 14.5], "280 to 300": [5.4, 0.024, 1.0, 0.13, 7.9], "300 to 320": [2.2, 0.011, 0.2, 0.07, 4.3]}}, "dielectric_response": {"method": "Perturbation theory in r²SCAN+rVV10 by our DFT code, on one shifted k-point, with the ions' part from the harmonic modes at Γ. One soft mode can dominate that part in a cell, so these are medians over cells 1, 2, 4, 5 and 6.", "known_error": "These weren't checked against measurements, and defect levels in a quenched cell's gap can inflate them. In 99 chalcogenide cells the electronic constant was a median 6% above that of a method in VASP, and the static one 9%. In cells 1, 2, 4 and 5, the program warned that the k-points may be too few for this response.", "electronic_dielectric_constant": 9.42, "static_dielectric_constant": 13.8, "mean_born_charges_e": {"As": 0.24, "Ge": 2.18, "Se": -1.44}}, "run_times": ["r²SCAN+rVV10 relaxation, perturbation theory with a field and Allen–Feldman sums in our DFT code, 5 runs (97 to 103 atoms): 941 to 1,204 s each on 16 vCPUs (AMD EPYC).", "r²SCAN+rVV10 relaxation, perturbation theory and Allen–Feldman sums in our DFT code (97 atoms): 903 s on 16 vCPUs (AMD EPYC)."]}